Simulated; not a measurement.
{"formula": "Tl2PbAt4", "space_group": "Cmmm", "property": "relaxed structure and formation energy", "method": {"name": "r²SCAN+rVV10", "program": "dft", "known_error": "On compounds with a large volume per atom in our tests, it missed measured formation enthalpies by 0.06 eV per atom and volumes by 1.7% on average."}, "notes": ["A learned potential took the relaxation's first steps, and DFT finished it. No distortion of lower symmetry was looked for, except any that an order of spins or orbitals brings, so the crystal may be unstable against one.", "The values with spin–orbit coupling rest on a further run, with no atom moved. All the others leave it out. In our tests on four compounds of Pb, formation energies lay 0.12 eV per atom below measured enthalpies on average without the coupling, and 0.03 below with it.", "The hull is built from a list of measured and predicted phases of these elements, in the same method. Most of those were relaxed by a learned potential and then loosely by DFT, which in a few left the potential's cell as it was.", "A label such as At1 counts that element's sites, in the structure's order.", "Our list of phases has no other structure of this formula, so none was compared.", "Nearly all the compounds of At from which the hull is built are copies of like elements' compounds, so a missing competing phase is likelier than usual.", "Spin–orbit coupling, left out unless a result names it, is strong in At. In our r²SCAN tests it raised four astatides' formation energies by 0.2 eV per At atom, lowered KAtF₄'s by as much, and narrowed the astatides' gaps by up to 0.9 eV.", "Astatine has no stable isotope, so this crystal is radioactive.", "Its two gaps alone don't show whether spin–orbit coupling has inverted the bands.", "Without spin–orbit coupling, the gap in r²SCAN+rVV10 of a compound of Pb, Bi or Po can be far wider than the real one, as it is in PbTe and Bi₂Te₃.", "With spin–orbit coupling a gap in r²SCAN+rVV10 is usually too narrow, unless the bands are inverted, so it needn't be nearer the real one than the gap without."], "structure": {"cell": {"a": 10.101, "b": 13.897, "c": 4.771}, "sites": [["Tl", "4e", 0.25, 0.25, 0], ["Pb", "2c", 0.5, 0, 0.5], ["At", "4g", 0.2669, 0, 0], ["At", "4j", 0, 0.259, 0.5]], "relaxed_in": "r²SCAN+rVV10", "before_relaxation": {"source": "a guess, made by putting other elements into another crystal's structure, with its cell estimated from like compounds, by learned potentials and a fit to DFT's volumes", "space_group": "Cmmm", "cell": {"a": 10.543, "b": 14.466, "c": 4.929}, "sites": [["Tl", "4e", 0.25, 0.25, 0], ["Pb", "2c", 0.5, 0, 0.5], ["At", "4g", 0.2771, 0, 0], ["At", "4j", 0, 0.2654, 0.5]]}}, "values": {"formation_energy_eV_per_atom": -0.538, "energy_above_hull_meV_per_atom": 45, "band_gap_eV": 1.62, "gap_is_direct": false, "least_direct_gap_eV": 1.64, "density_g_per_cm3": 7.22, "volume_Å3_per_atom": 47.84, "magnetic_order": "none", "formation_energy_with_spin_orbit_eV_per_atom": -0.388, "band_gap_with_spin_orbit_eV": 0.77, "least_direct_gap_with_spin_orbit_eV": 0.77, "dimensions_of_bonding": 3, "is_polar": false, "nearest_neighbours_Å": {"Pb–At": 3.35, "Tl–At": 3.48}, "neighbours": {"Tl": "6 At at 3.48 Å [TlAt₆ octahedron, angles 86 to 94°]", "Pb": "6 At at 3.35 Å [PbAt₆ octahedron]", "At1": "2 Pb at 3.35 Å and 2 Tl at 3.48 Å", "At2": "1 Pb at 3.35 Å and 4 Tl at 3.48 Å"}, "lowest_mixture_of_other_formulas": [{"formula": "Tl4PbAt6", "space_group": "Pbam", "share_of_atoms": 0.786, "formation_energy_eV_per_atom": -0.587, "structure_is_by_analogy": true}, {"formula": "PbAt2", "space_group": "P6_3mc", "share_of_atoms": 0.214, "formation_energy_eV_per_atom": -0.57, "structure_is_by_analogy": true}], "energy_above_that_mixture_meV_per_atom": 45}, "notes_on_the_results": {"notes": ["The formation energy is relative to hcp Tl, fcc Pb and solid At₂ (a calculated form, as the solid has never been made).", "The relaxed crystal is itself among the listed phases, one built by analogy with a form of Tl₂PbI₄.", "No moments survive from a start with parallel spins.", "The band gap is indirect, from Γ to the zone-boundary point k = (0.5, 0.5, 0). The least direct gap lies at Γ. Here k is in the reciprocal axes of the conventional cell."]}, "run_times": {"relaxation_and_ground_state": ["The learned potential PET-MAD, first guess at the structure, which DFT may not use (7 atoms): 14 s on 4 vCPUs (AMD EPYC).", "r²SCAN+rVV10 single point, 2 runs (7 atoms): 30 s (16 k-points) and 1.8 min (32 k-points, spin-polarised) on 4 vCPUs (Intel Xeon).", "r²SCAN+rVV10 relaxation, unconverged (7 atoms, 32 k-points, 30 steps): 14 min on 4 vCPUs (Intel Xeon).", "r²SCAN+rVV10 relaxation (7 atoms, 32 k-points, 2 steps): 36 s on 4 vCPUs (Intel Xeon).", "r²SCAN+rVV10 relaxation (7 atoms, 120 k-points, 15 steps): 2.7 min on 16 vCPUs (Intel Xeon).", "r²SCAN+rVV10 single point with band energies, 2 runs (7 atoms, 32 k-points): 26 s (bands at 20 k-points) and 45 s (bands at 58 k-points) on 4 vCPUs (Intel Xeon).", "r²SCAN+rVV10+SOC single point with band energies, 2 runs (7 atoms, 16 k-points): 50 s (bands at 8 k-points) and 5.3 min (with a search for the band edges over many further k-points) on 16 vCPUs (Intel Xeon).", "Together these used 3.6 vCPU-hours."]}}